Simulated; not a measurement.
{"formula": "Ca3Ni2Si4", "space_group": "C2/m", "property": "relaxed structure and formation energy", "method": {"name": "r²SCAN", "program": "dft", "known_error": "On alloys and other crystals with few anions or none in our tests, it missed measured formation enthalpies by 0.05 eV per atom and volumes by 1.5% on average. Its competing phases and elements may have used any of our builds. Put on one zero, their energies agreed within 0.13 meV per atom in nine of ten, but about one magnetic run in fifty ended in another state."}, "notes": ["A learned potential took the relaxation's first steps, and DFT finished it. No distortion of lower symmetry was looked for, except any that an order of spins or orbitals brings, so the crystal may be unstable against one.", "The hull is built from a list of measured and predicted phases of these elements, in the same method. Most of those were relaxed by a learned potential and then loosely by DFT, which in a few left the potential's cell as it was.", "In our tests the cohesive energies of 22 transition metals missed by 0.4 eV per atom on average, and a compound carries its elements' errors in proportion.", "The states at the Fermi level are averaged over about 0.1 eV.", "A label such as Ca1 counts that element's sites, in the structure's order.", "The formation energy is relative to fcc Ca, ferromagnetic fcc Ni and diamond Si.", "Our list of phases has no other structure of this formula, so none was compared."], "structure": {"cell": {"a": 11.294, "b": 3.812, "c": 8.288, "beta": 96.18}, "sites": [["Ca", "2a", 0, 0, 0], ["Ca", "4i", 0.333, 0, 0.3371], ["Ni", "4i", 0.3902, 0, 0.7229], ["Si", "4i", 0.0557, 0, 0.3846], ["Si", "4i", 0.2831, 0, 0.9342]], "relaxed_in": "r²SCAN", "before_relaxation": {"source": "a calculated one from the Alexandria database", "space_group": "C2/m", "cell": {"a": 11.314, "b": 3.826, "c": 8.347, "beta": 96.74}, "sites": [["Ca", "2a", 0, 0, 0], ["Ca", "4i", 0.3327, 0, 0.3367], ["Ni", "4i", 0.3903, 0, 0.723], ["Si", "4i", 0.0547, 0, 0.3856], ["Si", "4i", 0.2825, 0, 0.9344]]}}, "values": {"formation_energy_eV_per_atom": -0.59, "energy_above_hull_meV_per_atom": 43, "cohesive_energy_eV_per_atom": 4.39, "band_gap_eV": 0.0, "states_at_fermi_level_per_eV_per_atom": 0.33, "unenhanced_sommerfeld_coefficient_mJ_per_K2_per_mol_of_atoms": 0.79, "density_g_per_cm3": 3.28, "volume_Å3_per_atom": 19.71, "magnetic_order": "none", "dimensions_of_bonding": 3, "is_polar": false, "nearest_neighbours_Å": {"Ni–Si": 2.22, "Ca–Si": 3.11}, "neighbours": {"Ca1": "8 Si (4 at 3.11, 2 at 3.18 and 2 at 3.30 Å) and 4 Ni at 3.14 Å", "Ca2": "8 Si at 3.13 to 3.33 Å, 4 Ni (2 at 3.16, 1 at 3.19 and 1 at 3.22 Å) and 2 Ca at 3.81 Å", "Ni": "3 Si (2 at 2.22 and 1 at 2.23 Å) and 6 Ca at 3.14 to 3.22 Å", "Si1": "2 Ni at 2.22 Å, 1 Si at 2.40 Å and 6 Ca (4 at 3.15, 1 at 3.18 and 1 at 3.20 Å)", "Si2": "1 Ni at 2.23 Å, 2 Si at 2.36 Å and 6 Ca at 3.11 to 3.33 Å"}, "shortest_distances_of_other_pairs_Å": {"Ni–Ni": 3.81}, "lowest_mixture_of_other_formulas": [{"formula": "CaNi2Si2", "space_group": "I4/mmm", "share_of_atoms": 0.556, "formation_energy_eV_per_atom": -0.653, "structure_is_from": "the Materials Project"}, {"formula": "CaSi", "space_group": "Cmcm", "share_of_atoms": 0.444, "formation_energy_eV_per_atom": -0.609, "structure_is_from": "the Materials Project"}], "energy_above_that_mixture_meV_per_atom": 43}, "notes_on_the_results": {"notes": ["The relaxed crystal is itself among the listed phases, one from Alexandria.", "No lower state came from starting with parallel or opposed spins."]}, "run_times": {"relaxation_and_ground_state": ["The learned potential PET-OMat, first guess at the structure, which DFT may not use (9 atoms): 9 s on 4 vCPUs (Intel Xeon).", "r²SCAN single point, 4 runs (9 atoms): from 12 s (48 k-points, spin-polarised) to 13 s (240 k-points, light settings) on 4 vCPUs (AMD EPYC), summing to 51 s.", "r²SCAN single point, 9 runs: from 7 s (9 atoms, 200 k-points, spin-polarised, light settings) to 20 s (18 atoms, 120 k-points, spin-polarised, light settings) on 16 vCPUs (AMD EPYC), summing to 1.8 min.", "r²SCAN relaxation, 2 runs (9 atoms): 12 s (240 k-points, 5 steps) and 14 s (540 k-points, 3 steps) on 16 vCPUs (AMD EPYC).", "r²SCAN single point with band energies (9 atoms, 240 k-points, bands at 353 k-points): 12 s on 16 vCPUs (AMD EPYC).", "Together these used 43 vCPU-minutes."]}}